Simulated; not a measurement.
{"formula": "Au3In2Ga2", "space_group": "C2/m", "property": "plasma frequency and Fermi velocity", "method": {"name": "r²SCAN", "program": "The DFT code and BoltzTraP2 26.3.1", "known_error": "In our tests on 28 metals, its plasma frequencies missed the measured ones by 13% in the median and were mostly too high, most of all in the magnets Fe and FeSn, at 1.7 and 2.6 times the measured."}, "notes": ["BoltzTraP2 interpolated the bands from 2940 irreducible k-points. The sums over the Fermi surface are at 300 K, without spin–orbit coupling. The plasma frequency is Drude's, unscreened. All electrons are taken to have one mean free path λ, which isn't calculated. Correlations that make electrons heavier are left out."], "values": {"plasma_frequency_eV": 5.99, "rms_fermi_velocity_1e5_m_per_s": 9.34, "resistivity_times_mean_free_path_1e-16_ohm_m2": 13.6, "lowest_plasma_frequency_eV": 5.04, "highest_plasma_frequency_eV": 6.87, "resistivity_times_mean_free_path_along_best_axis_1e-16_ohm_m2": 10.6, "resistivity_times_mean_free_path_along_worst_axis_1e-16_ohm_m2": 17.2}, "structure": {"cell": {"a": 12.883, "b": 3.821, "c": 6.776, "beta": 119.07}, "sites": [["Au", "2a", 0, 0, 0], ["Au", "4i", 0.123, 0, 0.6866], ["In", "4i", 0.4218, 0, 0.6567], ["Ga", "4i", 0.2221, 0, 0.1346]], "relaxed_in": "r²SCAN", "starting_structure": "a calculated one from the Alexandria database"}, "ground_state": {"method": "r²SCAN", "program": "dft", "energy_above_hull_meV_per_atom": 90, "magnetic_order": "none"}, "notes_on_the_results": {"notes": ["The plasma frequency is 6.87 eV along b, 5.90 at 12° from the normal to the ab plane and 5.04 at 12° from a, with a root mean square of 5.99. On their own k-mesh, these sums have 0.33 states per eV and atom at the Fermi level.", "The resistivity times λ is 10.6 × 10⁻¹⁶ Ω m² along b, 14.6 normal to the ab plane and 17.2 along a, with a harmonic mean of 13.6."]}, "run_times": {"this_property": ["r²SCAN single point with band energies, 8 runs (7 atoms, 300 k-points): from 10 s (bands at 137 k-points) to 25 s (bands at 1,470 k-points) on 16 vCPUs (AMD EPYC), summing to 2.3 min.", "BoltzTraP2, band interpolation and Boltzmann transport, 4 runs (7 atoms): from 12 s (6 bands, 414 irreducible k-points) to 76 s (6 bands, 2,940 irreducible k-points) on 4 vCPUs (Intel Xeon), summing to 2.0 min.", "Together these used 44 vCPU-minutes."]}}